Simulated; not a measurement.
{"formula": "Rb2Ag2HfSe4", "space_group": "C222", "property": "band gap", "method": {"name": "HSE06, without phonons or spin–orbit coupling, but for the values that name the coupling", "program": "dft", "known_error": "In our tests on nine compounds of Cu with an early transition metal, HSE06 was usually too wide, by 0.3 eV on average, and in two such oxides of Ag it was within 0.25."}, "notes": ["The change that spin–orbit coupling makes to the gap is from HSE06 made self-consistent with it.", "Coordinates of k are in the reciprocal axes of the conventional cell."], "values": {"band_gap_eV": 2.56, "gap_type": "indirect", "valence_top_at": "zone-boundary point k = (0, 0, 0.5)", "conduction_bottom_at": "Γ", "least_direct_gap_eV": 3.01, "least_direct_gap_at": "Γ", "band_gap_with_spin_orbit_eV": 2.55, "least_direct_gap_with_spin_orbit_eV": 2.99}, "structure": {"cell": {"a": 6.193, "b": 13.818, "c": 6.169}, "sites": [["Rb", "4k", 0.25, 0.25, 0.266], ["Ag", "2a", 0, 0, 0], ["Ag", "2c", 0.5, 0, 0.5], ["Hf", "2b", 0, 0.5, 0], ["Se", "8l", 0.2316, 0.39, 0.7692]], "relaxed_in": "r²SCAN+rVV10", "starting_structure": "a calculated one, made by putting other elements into a structure from the Materials Project or the Crystallography Open Database and relaxing it with the learned potential PET-OMat"}, "ground_state": {"method": "r²SCAN+rVV10", "program": "dft", "energy_above_hull_meV_per_atom": 0, "band_gap_eV": 2.08, "band_gap_with_spin_orbit_eV": 2.07, "magnetic_order": "none"}, "run_times": {"this_property": ["HSE06 single point with band energies, 2 runs (9 atoms): 23 s (3×3×3 k-mesh, bands at 2 k-points) and 29 s (36 k-points, bands at 4 k-points) on 16 vCPUs (Intel Xeon).", "HSE06+SOC single point with band energies (9 atoms, 3×3×3 k-mesh, bands at 2 k-points): 2.6 min on 32 vCPUs (Intel Xeon).", "Together these used 98 vCPU-minutes."]}}